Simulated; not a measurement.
{"formula": "AgCd2GaS4", "space_group": "Pmn2_1", "property": "each d shell's own U and V, and the gap and moments with them", "method": {"name": "linear response for U and V in r²SCAN, starting from the crystal as relaxed in r²SCAN", "program": "dft", "settings": {"element": "Ag"}, "run_in": "r²SCAN+U+V", "as_run": ["Linear response in the DFT code, in r²SCAN, gives this crystal no U. Ag has a full d shell, with every orbital at least 98% filled, and a full shell barely responds to a shift of its levels, so that a U from it would mean nothing."], "in_general": "U, the repulsion within a d shell, and V, that with the ligands' p shells, come from their occupations' response to shifted levels, self-consistently in r²SCAN, on the ground state's structure and magnetic order. A U belongs to its functional and orbitals, here the 2+ ions'. Gaps missed measured ones by 0.4 eV on average in chlorides, bromides and chalcogenides, and 1 in oxides. MnF₂'s is over 3 eV too narrow. The DFT code calculates the states, their responses and each U and V. Our own scripts take means, gaps and orbitals' shares from its outputs, and the middle of any V that it gives only as a range."}, "structure": {"cell": {"a": 8.178, "b": 6.926, "c": 6.631}, "sites": [["Ag", "2a", 0, 0.1596, 0], ["Cd", "4b", 0.2472, 0.3239, 0.496], ["Ga", "2a", 0, 0.8228, 0.4998], ["S", "2a", 0, 0.1338, 0.6146], ["S", "2a", 0, 0.8201, 0.1557], ["S", "4b", 0.2324, 0.6749, 0.6125]], "relaxed_in": "r²SCAN", "starting_structure": "a measured one from the Crystallography Open Database"}, "values": {"mean_U_by_linear_response_in_r²SCAN_in_eV": null, "mean_V_to_the_ligands_by_linear_response_in_r²SCAN_in_eV": null, "band_gap_by_r²SCAN+U+V_in_eV": null, "band_gap_by_r²SCAN+U_with_its_own_U_and_no_V_in_eV": null, "largest_moment_of_an_atom_by_r²SCAN+U+V_in_μB": null}, "notes_on_the_results": {"notes": ["Linear response in the DFT code, in r²SCAN, gives this crystal no U. Ag has a full d shell, with every orbital at least 98% filled, and a full shell barely responds to a shift of its levels, so that a U from it would mean nothing."]}, "run_times": {"this_calculation": ["r²SCAN+U+V ground state (16 atoms, 4 k-points): 5 s on 16 vCPUs (Intel Xeon)."]}}